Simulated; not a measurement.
{"series": "A molecule breaks one of a surface atom's bonds (the proton's relay: none; the surface: Ge(100)-(2×1), with one F on each dimer atom; the site: 1; the bond: to *Ge (a back bond); the atom's end groups: F₃; the atom's bonds to the solid: 1; the earlier steps: 2 × F₂)", "what_changes": "the etchant", "about": "These values are gathered from the members' own records, and the series may have further members that aren't given here. A pair of members is compared in the methods that have both. The methods disagree on it if two put it in opposite orders, each by more than any stated margin, and it's otherwise too close to tell if one is within that margin. Signs are counted likewise. A percentage is null where the mean size is within the margin. Agreement between methods doesn't show that they're right.", "quantities": [{"quantity": "the adsorption energy, in eV", "methods_and_checks": [{"for": ["Br₂", "Cl₂"], "about": "Plane-wave PAW DFT on slabs in VASP 6.6.1, with no zero-point terms. A learned potential proposed the structures, r²SCAN+rVV10 converged them, and any other method is a single point on those. Where 17 saddles from the same search were set against experiments, mostly for small molecules on silicon and metals, r²SCAN+rVV10's energy from the gas was off by 0.38 eV on average (70% of their mean size), and too low in 16. Against seven measured activation energies of eliminations from silanes, halodisilanes and germanes in the gas, r²SCAN+rVV10 with zero-point terms was off by 0.18 eV on average (8%), and missed our mark on the changes between like reactions (0.28 eV off, or about 100% of their mean size). On those molecules ωB97M-V (7%) and CCSD(T) (5%) met our marks. The highest step of one atom's removal didn't predict the measured activation energies of eight whole etches of Si and SiO₂, and missed our mark. Three of those, all by halogens or their atoms, had a stage for which no path to a stable product was found, and the other five were off by 0.8 eV on average (about 80%). These checks, and any counts of repeated searches, are from calculations in our DFT code, another code. The quickest 26 of 28 steps that were searched afresh in both codes had the same sort of outcome, though in one a search found only a part of the path. Their r²SCAN+rVV10 barriers and other energies differed by a mean 0.018 eV (under 2%), and by at most 0.05 eV but for two reaction energies (0.13 and 0.28 eV), whose searches probably found different products. The other 2 weren't compared. RPBE has no dispersion term, so can put a state that dispersion binds, as it does a large adsorbed molecule, far too high. The methods' agreement is therefore also counted without it."}, {"for": ["HCl", "HF", "H₂O"], "about": "Plane-wave PAW DFT on slabs in VASP 6.6.1, with no zero-point terms. A learned potential proposed the structures, r²SCAN+rVV10 converged them, and any other method is a single point on those. Where 17 saddles from the same search were set against experiments, mostly for small molecules on silicon and metals, r²SCAN+rVV10's energy from the gas was off by 0.38 eV on average (70% of their mean size), and too low in 16. Against seven measured activation energies of eliminations from silanes, halodisilanes and germanes in the gas, r²SCAN+rVV10 with zero-point terms was off by 0.18 eV on average (8%), and missed our mark on the changes between like reactions (0.28 eV off, or about 100% of their mean size). On those molecules ωB97M-V (7%) and CCSD(T) (5%) met our marks. The highest step of one atom's removal didn't predict the measured activation energies of eight whole etches of Si and SiO₂, and missed our mark. Three of those, all by halogens or their atoms, had a stage for which no path to a stable product was found, and the other five were off by 0.8 eV on average (about 80%). These checks, and any counts of repeated searches, are from calculations in our DFT code, another code. The quickest 26 of 28 steps that were searched afresh in both codes had the same sort of outcome, though in one a search found only a part of the path. Their r²SCAN+rVV10 barriers and other energies differed by a mean 0.018 eV (under 2%), and by at most 0.05 eV but for two reaction energies (0.13 and 0.28 eV), whose searches probably found different products. The other 2 weren't compared. RPBE has no dispersion term, so can put a state that dispersion binds, as it does a large adsorbed molecule, far too high. The methods' agreement is therefore also counted without it. A value “on a cluster” is a hybrid's on the slab, corrected to the named method on a cluster that is cut from it, and so isn't independent of that hybrid's."}], "members": [{"member": "Br₂", "note": "Its own record lists a doubt. A search for the etchant's first reaction there has a record of its own. Earlier steps left its group in a pit, and the value includes the relief of any strain there.", "r²SCAN+rVV10": -0.3, "HSE06-D3(BJ)": -0.3, "rev-vdW-DF2": -0.25, "RPBE": 0.16}, {"member": "Cl₂", "note": "Its own record lists a doubt. A search for the etchant's first reaction there has a record of its own. Earlier steps left its group in a pit, and the value includes the relief of any strain there.", "r²SCAN+rVV10": -0.26, "HSE06-D3(BJ)": -0.18, "rev-vdW-DF2": -0.18, "RPBE": 0.54}, {"member": "HCl", "note": "Its own record lists a doubt. Earlier steps left its group in a pit, and the value includes the relief of any strain there.", "r²SCAN+rVV10": -0.41, "HSE06-D3(BJ)": -0.34, "rev-vdW-DF2": -0.36, "RPBE": 0.23, "ωB97M-V on a cluster": -0.34}, {"member": "HF", "note": "Its own record lists a doubt. Earlier steps left its group in a pit, and the value includes the relief of any strain there.", "r²SCAN+rVV10": -0.65, "HSE06-D3(BJ)": -0.51, "rev-vdW-DF2": -0.55, "RPBE": -0.15, "ωB97M-V on a cluster": -0.57}, {"member": "H₂O", "note": "Its own record lists a doubt. Its path starts with one bond already parted, for which no saddle was located. Earlier steps left its group in a pit, and the value includes the relief of any strain there.", "r²SCAN+rVV10": -0.96, "HSE06-D3(BJ)": -0.82, "rev-vdW-DF2": -0.88, "RPBE": -0.38, "ωB97M-V on a cluster": -0.86}], "agreement": {"margin": 0.03, "all methods but RPBE and ωB97M-V on a cluster": {"on_each_member's_sign": {"agree": 5, "disagree": 0}, "on_each_pair's_order": {"agree": 10, "disagree": 0}}, "all methods": {"on_each_member's_sign": {"agree": 2, "disagree": 3}, "on_each_pair's_order": {"agree": 9, "disagree": 1}}, "HSE06-D3(BJ) against r²SCAN+rVV10": {"on_each_member's_sign": {"agree": 5, "disagree": 0}, "on_each_pair's_order": {"agree": 10, "disagree": 0}, "mean_difference": 0.086, "mean_absolute_difference_as_percent_of_the_mean_size": 16.7, "mean_absolute_difference_in_changes_between_members_as_percent_of_their_mean_size": 20.0}, "rev-vdW-DF2 against r²SCAN+rVV10": {"on_each_member's_sign": {"agree": 5, "disagree": 0}, "on_each_pair's_order": {"agree": 10, "disagree": 0}, "mean_difference": 0.072, "mean_absolute_difference_as_percent_of_the_mean_size": 14.0, "mean_absolute_difference_in_changes_between_members_as_percent_of_their_mean_size": 7.4}, "RPBE against r²SCAN+rVV10": {"on_each_member's_sign": {"agree": 2, "disagree": 3}, "on_each_pair's_order": {"agree": 9, "disagree": 1}, "mean_difference": 0.596, "mean_absolute_difference_as_percent_of_the_mean_size": 115.5, "mean_absolute_difference_in_changes_between_members_as_percent_of_their_mean_size": 46.9}, "ωB97M-V on a cluster against r²SCAN+rVV10": {"on_each_member's_sign": {"agree": 3, "disagree": 0}, "on_each_pair's_order": {"agree": 3, "disagree": 0}, "mean_difference": 0.0833, "mean_absolute_difference_as_percent_of_the_mean_size": 12.4, "mean_absolute_difference_in_changes_between_members_as_percent_of_their_mean_size": 5.5}}}, {"quantity": "the reaction energy, in eV", "methods_and_checks": [{"for": ["Br₂", "Cl₂", "F₂"], "about": "Plane-wave PAW DFT on slabs in VASP 6.6.1, with no zero-point terms. A learned potential proposed the structures, r²SCAN+rVV10 converged them, and any other method is a single point on those. Where 17 saddles from the same search were set against experiments, mostly for small molecules on silicon and metals, r²SCAN+rVV10's energy from the gas was off by 0.38 eV on average (70% of their mean size), and too low in 16. Against seven measured activation energies of eliminations from silanes, halodisilanes and germanes in the gas, r²SCAN+rVV10 with zero-point terms was off by 0.18 eV on average (8%), and missed our mark on the changes between like reactions (0.28 eV off, or about 100% of their mean size). On those molecules ωB97M-V (7%) and CCSD(T) (5%) met our marks. The highest step of one atom's removal didn't predict the measured activation energies of eight whole etches of Si and SiO₂, and missed our mark. Three of those, all by halogens or their atoms, had a stage for which no path to a stable product was found, and the other five were off by 0.8 eV on average (about 80%). These checks, and any counts of repeated searches, are from calculations in our DFT code, another code. The quickest 26 of 28 steps that were searched afresh in both codes had the same sort of outcome, though in one a search found only a part of the path. Their r²SCAN+rVV10 barriers and other energies differed by a mean 0.018 eV (under 2%), and by at most 0.05 eV but for two reaction energies (0.13 and 0.28 eV), whose searches probably found different products. The other 2 weren't compared. RPBE has no dispersion term, so can put a state that dispersion binds, as it does a large adsorbed molecule, far too high. The methods' agreement is therefore also counted without it."}, {"for": ["HCl", "HF", "H₂O"], "about": "Plane-wave PAW DFT on slabs in VASP 6.6.1, with no zero-point terms. A learned potential proposed the structures, r²SCAN+rVV10 converged them, and any other method is a single point on those. Where 17 saddles from the same search were set against experiments, mostly for small molecules on silicon and metals, r²SCAN+rVV10's energy from the gas was off by 0.38 eV on average (70% of their mean size), and too low in 16. Against seven measured activation energies of eliminations from silanes, halodisilanes and germanes in the gas, r²SCAN+rVV10 with zero-point terms was off by 0.18 eV on average (8%), and missed our mark on the changes between like reactions (0.28 eV off, or about 100% of their mean size). On those molecules ωB97M-V (7%) and CCSD(T) (5%) met our marks. The highest step of one atom's removal didn't predict the measured activation energies of eight whole etches of Si and SiO₂, and missed our mark. Three of those, all by halogens or their atoms, had a stage for which no path to a stable product was found, and the other five were off by 0.8 eV on average (about 80%). These checks, and any counts of repeated searches, are from calculations in our DFT code, another code. The quickest 26 of 28 steps that were searched afresh in both codes had the same sort of outcome, though in one a search found only a part of the path. Their r²SCAN+rVV10 barriers and other energies differed by a mean 0.018 eV (under 2%), and by at most 0.05 eV but for two reaction energies (0.13 and 0.28 eV), whose searches probably found different products. The other 2 weren't compared. RPBE has no dispersion term, so can put a state that dispersion binds, as it does a large adsorbed molecule, far too high. The methods' agreement is therefore also counted without it. A value “on a cluster” is a hybrid's on the slab, corrected to the named method on a cluster that is cut from it, and so isn't independent of that hybrid's."}], "members": [{"member": "Br₂", "note": "Its own record lists a doubt. A search for the etchant's first reaction there has a record of its own. Earlier steps left its group in a pit, and the value includes the relief of any strain there.", "r²SCAN+rVV10": -1.38, "HSE06-D3(BJ)": -1.49, "rev-vdW-DF2": -1.39, "RPBE": -1.88}, {"member": "Cl₂", "note": "Its own record lists a doubt. A search for the etchant's first reaction there has a record of its own. Earlier steps left its group in a pit, and the value includes the relief of any strain there.", "r²SCAN+rVV10": -1.92, "HSE06-D3(BJ)": -1.98, "rev-vdW-DF2": -1.89, "RPBE": -2.47}, {"member": "F₂", "note": "Its own record lists a doubt. A search for the etchant's first reaction there has a record of its own. Earlier steps left its group in a pit, and the value includes the relief of any strain there.", "r²SCAN+rVV10": -5.21, "HSE06-D3(BJ)": -5.25, "rev-vdW-DF2": -5.11, "RPBE": -5.84}, {"member": "HCl", "note": "Its own record lists a doubt. Earlier steps left its group in a pit, and the value includes the relief of any strain there. It's to the lowest product found.", "r²SCAN+rVV10": 0.3, "HSE06-D3(BJ)": 0.11, "rev-vdW-DF2": 0.24, "RPBE": -0.69}, {"member": "HF", "note": "Its own record lists a doubt. Earlier steps left its group in a pit, and the value includes the relief of any strain there.", "r²SCAN+rVV10": 0.46, "HSE06-D3(BJ)": 0.31, "rev-vdW-DF2": 0.42, "RPBE": -0.52, "ωB97M-V on a cluster": 0.32}, {"member": "H₂O", "note": "Its own record lists a doubt. Earlier steps left its group in a pit, and the value includes the relief of any strain there.", "r²SCAN+rVV10": 0.61, "HSE06-D3(BJ)": 0.43, "rev-vdW-DF2": 0.54, "RPBE": -0.37, "ωB97M-V on a cluster": 0.45}], "agreement": {"margin": 0.03, "all methods but RPBE and ωB97M-V on a cluster": {"on_each_member's_sign": {"agree": 6, "disagree": 0}, "on_each_pair's_order": {"agree": 15, "disagree": 0}}, "all methods": {"on_each_member's_sign": {"agree": 3, "disagree": 3}, "on_each_pair's_order": {"agree": 15, "disagree": 0}}, "HSE06-D3(BJ) against r²SCAN+rVV10": {"on_each_member's_sign": {"agree": 6, "disagree": 0}, "on_each_pair's_order": {"agree": 15, "disagree": 0}, "mean_difference": -0.122, "mean_absolute_difference_as_percent_of_the_mean_size": 7.4, "mean_absolute_difference_in_changes_between_members_as_percent_of_their_mean_size": 3.0}, "rev-vdW-DF2 against r²SCAN+rVV10": {"on_each_member's_sign": {"agree": 6, "disagree": 0}, "on_each_pair's_order": {"agree": 15, "disagree": 0}, "mean_difference": -0.00833, "mean_absolute_difference_as_percent_of_the_mean_size": 3.1, "mean_absolute_difference_in_changes_between_members_as_percent_of_their_mean_size": 3.0}, "RPBE against r²SCAN+rVV10": {"on_each_member's_sign": {"agree": 3, "disagree": 3}, "on_each_pair's_order": {"agree": 15, "disagree": 0}, "mean_difference": -0.772, "mean_absolute_difference_as_percent_of_the_mean_size": 46.9, "mean_absolute_difference_in_changes_between_members_as_percent_of_their_mean_size": 10.8}, "ωB97M-V on a cluster against r²SCAN+rVV10": {"on_each_member's_sign": {"agree": 2, "disagree": 0}, "on_each_pair's_order": {"agree": 1, "disagree": 0}, "mean_difference": -0.15, "mean_absolute_difference_as_percent_of_the_mean_size": 28.0, "mean_absolute_difference_in_changes_between_members_as_percent_of_their_mean_size": 13.3}}}]}